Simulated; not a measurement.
{"formula": "CuAlGe2S6", "space_group": "C2/c", "property": "relaxed structure and formation energy", "method": {"name": "r²SCAN", "program": "dft", "known_error": "On compounds other than oxides and halides in our tests, it missed measured formation enthalpies by 0.06 eV per atom and volumes by 1.6% on average. Its competing phases and elements may have used any of our builds. Put on one zero, their energies agreed within 0.13 meV per atom in nine of ten, but about one magnetic run in fifty ended in another state."}, "notes": ["A learned potential took the relaxation's first steps, and DFT finished it. No distortion of lower symmetry was looked for, except any that an order of spins or orbitals brings, so the crystal may be unstable against one.", "The hull is built from a list of measured and predicted phases of these elements, in the same method. Most of those were relaxed by a learned potential and then loosely by DFT, which in a few left the potential's cell as it was.", "In our tests the cohesive energies of 22 transition metals missed by 0.4 eV per atom on average, and a compound carries its elements' errors in proportion.", "A label such as S1 counts that element's sites, in the structure's order.", "The formation energy is relative to fcc Cu, fcc Al, diamond Ge and orthorhombic S₈.", "Our list of phases has no other structure of this formula, so none was compared.", "r²SCAN puts Cu's and Ag's filled d levels too high, so such a compound's gap is typically 0.6 to 1.1 eV too narrow, and can close."], "structure": {"cell": {"a": 12.446, "b": 12.949, "c": 6.071, "beta": 115.03}, "sites": [["Cu", "4e", 0, 0.2146, 0.25], ["Al", "4e", 0, 0.8058, 0.25], ["Ge", "8f", 0.2113, 0.4176, 0.8081], ["S", "8f", 0.095, 0.096, 0.0898], ["S", "8f", 0.1283, 0.2684, 0.625], ["S", "8f", 0.1469, 0.4361, 0.0975]], "relaxed_in": "r²SCAN", "before_relaxation": {"source": "a calculated one from the Alexandria database", "space_group": "C2/c", "cell": {"a": 12.57, "b": 13.199, "c": 6.162, "beta": 115.55}, "sites": [["Cu", "4e", 0, 0.2176, 0.25], ["Al", "4e", 0, 0.8023, 0.25], ["Ge", "8f", 0.214, 0.4175, 0.8071], ["S", "8f", 0.0915, 0.0994, 0.0879], ["S", "8f", 0.1287, 0.2689, 0.6267], ["S", "8f", 0.1495, 0.4382, 0.0934]]}}, "values": {"formation_energy_eV_per_atom": -0.535, "energy_above_hull_meV_per_atom": 95, "cohesive_energy_eV_per_atom": 3.83, "band_gap_eV": 1.6, "gap_is_direct": true, "least_direct_gap_eV": 1.6, "density_g_per_cm3": 3.21, "volume_Å3_per_atom": 22.17, "magnetic_order": "none", "dimensions_of_bonding": 3, "is_polar": false, "nearest_neighbours_Å": {"Ge–S": 2.23, "Al–S": 2.25, "Cu–S": 2.27}, "neighbours": {"Cu": "4 S (2 at 2.27 and 2 at 2.38 Å) [CuS₄, with angles of 93, 100, 110 and 144°]", "Al": "4 S (2 at 2.25 and 2 at 2.28 Å) [AlS₄ tetrahedron, angles 96 to 129°]", "Ge": "4 S (2 at 2.23, 1 at 2.24 and 1 at 2.25 Å) [GeS₄ tetrahedron, angles 101 to 120°]", "S1": "1 Ge at 2.23 Å, 1 Al at 2.28 Å and 1 Cu at 2.38 Å", "S2": "1 Ge at 2.25 Å, 1 Al at 2.25 Å and 1 Cu at 2.27 Å", "S3": "2 Ge at 2.23 and 2.24 Å (112° apart)"}, "shortest_distances_of_other_pairs_Å": {"Cu–Al": 3.05, "Ge–Ge": 3.71, "Al–Ge": 3.75}, "lowest_mixture_of_other_formulas": [{"formula": "GeS2", "space_group": "P2_1/c", "share_of_atoms": 0.6, "formation_energy_eV_per_atom": -0.402, "structure_is_from": "the Materials Project"}, {"formula": "CuAlS2", "space_group": "I-42d", "share_of_atoms": 0.4, "formation_energy_eV_per_atom": -0.971, "structure_is_from": "the Materials Project"}], "energy_above_that_mixture_meV_per_atom": 95}, "notes_on_the_results": {"notes": ["Through its 4 S, Cu shares edges with 2 Al, and corners with 4 Ge. Through its 4 S, Al shares edges with 2 Cu, and corners with 4 Ge. Through its 4 S, Ge shares corners with 2 Cu, 2 Al and 2 Ge (Ge–S–Ge 112°).", "No moments survive from a start with parallel spins.", "The band gap is direct, at Γ."]}, "run_times": {"relaxation_and_ground_state": ["The learned potential PET-MAD, first guess at the structure, which DFT may not use (20 atoms): 14 s on 4 vCPUs (AMD EPYC).", "r²SCAN single point (20 atoms, 24 k-points, spin-polarised): 24 s on 4 vCPUs (AMD EPYC).", "r²SCAN single point (20 atoms, 90 k-points): 8 s on 16 vCPUs (AMD EPYC).", "r²SCAN relaxation (20 atoms, 24 k-points, 8 steps): 14 s on 16 vCPUs (AMD EPYC).", "r²SCAN single point with band energies (20 atoms, 24 k-points, bands at 64 k-points): 14 s on 16 vCPUs (AMD EPYC).", "r²SCAN single point with band energies (20 atoms, 24 k-points, bands at 6 k-points): 15 s on 4 vCPUs (AMD EPYC).", "Together these used 13 vCPU-minutes."]}}